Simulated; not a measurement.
{"formula": "Cu2CdSiS4", "space_group": "Pmn2_1", "property": "relaxed structure and ground state", "method": {"name": "revPBE+D3", "program": "dft", "in_general": "The crystal is relaxed with density functional theory in a plane-wave PAW code, using revPBE+D3, with spin. That is revPBE, a GGA functional, with the D3(BJ) correction for dispersion forces. DFT starts from a learned potential's guess (PET-MAD or PET-OMat) where that lies near the starting structure, and from the starting structure too where the guess goes far. A few collinear magnetic orders are tried wherever a moment survives, and the relaxation keeps the starting symmetry unless such an order lowers it. All this is at 0 K, for perfectly ordered crystals, without zero-point energy, spin–orbit coupling or a Hubbard U."}, "values": {"volume_Å3_per_atom": 18.49, "density_g_per_cm3": 4.44, "formation_energy_eV_per_atom": -0.509, "band_gap_eV": 1.26, "least_direct_gap_eV": 1.26, "magnetic_order": "none"}, "structure": {"cell": {"a": 7.525, "b": 6.343, "c": 6.199}, "sites": [["Cu", "4b", 0.2483, 0.1767, 0], ["Cd", "2a", 0, 0.3482, 0.4972], ["Si", "2a", 0, 0.6811, 0.9913], ["S", "2a", 0, 0.356, 0.9021], ["S", "2a", 0, 0.7115, 0.3342], ["S", "4b", 0.2254, 0.8419, 0.8625]], "relaxed_in": "revPBE+D3", "starting_structure": "a calculated one from the Materials Project", "before_relaxation": {"space_group": "Pmn2_1", "cell": {"a": 7.661, "b": 6.495, "c": 6.284}, "sites": [["Cu", "4b", 0.2482, 0.1756, 0], ["Cd", "2a", 0, 0.349, 0.497], ["Si", "2a", 0, 0.6812, 0.993], ["S", "2a", 0, 0.3594, 0.9047], ["S", "2a", 0, 0.7099, 0.3356], ["S", "4b", 0.2239, 0.8411, 0.8655]]}}, "notes_on_the_results": {"notes": ["Relaxed Cu₂CdSiS₄: space group Pmn2_1, 16 atoms in the primitive cell, 18.49 Å³ per atom, 4.44 g/cm³", "Neighbours: Cu has 4 S (1 at 2.26, 2 at 2.27 and 1 at 2.29 Å) [CuS₄ tetrahedron, angles 101 to 114°]. Cd has 4 S (1 at 2.51, 1 at 2.52 and 2 at 2.53 Å) [CdS₄ tetrahedron]. Si has 4 S (3 at 2.13 and 1 at 2.14 Å) [SiS₄ tetrahedron, angles 105 to 111°]. S1 has 1 Si at 2.14 Å, 2 Cu at 2.27 Å and 1 Cd at 2.51 Å. S2 has 1 Si at 2.13 Å, 2 Cu at 2.27 Å and 1 Cd at 2.52 Å. S3 has 1 Si at 2.13 Å, 2 Cu at 2.26 and 2.29 Å and 1 Cd at 2.53 Å. The shortest Cu–Cd distance is 3.56 Å, Cu–Si 3.66 Å, Cd–Si 3.72 Å and Cu–Cu 3.74 Å.", "Formation energy: −0.509 eV per atom, from fcc Cu (space group Fm-3m), hcp Cd (space group P6_3/mmc), Si (space group Fd-3m) and orthorhombic S₈ (space group Fddd).", "Magnetism: no moments survive from a start with parallel spins.", "Band gap (revPBE+D3): 1.26 eV, direct, at Γ."]}, "run_times": {"this_calculation": ["revPBE+D3 single point, 2 runs (16 atoms): 16 s (36 k-points, spin-polarised) and 20 s (150 k-points) on 4 vCPUs (AMD EPYC).", "revPBE+D3 relaxation (16 atoms, 36 k-points, 6 steps): 20 s on 4 vCPUs (AMD EPYC).", "revPBE+D3 single point with band energies, 2 runs (16 atoms, 36 k-points): 9 s (bands at 4 k-points) and 36 s (bands at 72 k-points) on 4 vCPUs (AMD EPYC).", "s-dftd3, D3 dispersion energies at several volumes (16 atoms): 2 s on 4 vCPUs (AMD EPYC).", "Together these used 6.9 vCPU-minutes."]}}